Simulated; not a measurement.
{"formula": "TaRuPtCu", "space_group": "F-43m", "property": "Bader charges", "method": {"name": "r²SCAN, with Bader's analysis of the density", "program": "our DFT code", "known_error": "In our tests on over 100 crystals, our DFT code's and VASP's mean charges of an element differed by 0.01 e in the median, and by about 0.3 e at most, in perchlorates, where our DFT code's match a calculation with all the electrons."}, "notes": ["A Bader charge is not an oxidation state: in a salt it's usually smaller, and in an alloy it also counts how the atoms share the space.", "Our own script averages the atoms' charges, and gives any maximum of the density on a bond between two like atoms of a non-metal or metalloid to those atoms.", "Electrons between the atoms, as in an electride, count as an atom's unless the density has a maximum there.", "The values leave out spin–orbit coupling."], "structure": {"cell": {"a": 6.152}, "sites": [["Ta", "4a", 0, 0, 0], ["Ru", "4c", 0.25, 0.25, 0.25], ["Pt", "4d", 0.75, 0.75, 0.75], ["Cu", "4b", 0.5, 0.5, 0.5]], "relaxed_in": "r²SCAN", "starting_structure": "a calculated one from the Alexandria database"}, "values": {"mean_charges_e": {"Ta": 1.6, "Ru": -0.54, "Pt": -1.19, "Cu": 0.13}, "mean_basin_volumes_Å3": {"Ta": 12.2, "Ru": 16.3, "Pt": 18.9, "Cu": 10.8}}, "ground_state": {"method": "r²SCAN", "program": "our DFT code", "energy_above_hull_meV_per_atom": 72, "magnetic_order": "none"}, "run_times": {"this_property": ["Our DFT code, r²SCAN single point with Bader charges (4 atoms, 15×15×15 k-mesh): 21 s on 4 vCPUs (Intel Xeon)."]}}